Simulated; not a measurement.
{"property": "charge levels of a point defect", "host": "diamond", "formula": "C", "space_group": "Fd-3m", "defect": "Sn on a site of C", "symbol": "Sn_C", "method": "The defects' values and the gaps are calculated by DFT, and not measured. The main ones are the hybrid HSE06's, with r²SCAN's beside them where those were obtained. The program is the DFT code, a plane-wave PAW code, at 420 eV, with one mean-value k-point in each supercell. In every functional the cell is held at r²SCAN's lattice, and the host's sites and the distances between them are r²SCAN's. At each charge r²SCAN relaxed many starts in the small cell (sites, bonds made or broken, spins and random moves), and the best of those in the main cell. HSE06 then relaxed the best few at the charges that might be stable, with further starts where a carrier might settle on one atom. In the main cell the lowest states' energies add r²SCAN's change from that k-point to a 2×2×2 mesh. Charged cells have Kumagai and Oba's correction (Phys. Rev. B 89, 195205), by our own code, with the static permittivity. Band edges are the perfect crystal's in the same functional, a hybrid's from a coarse mesh plus r²SCAN's change to a fine one, and they aren't shifted to the measured gap. As a check of the size, r²SCAN's lowest structures were relaxed again in the large cell. There is no spin–orbit coupling, dispersion term or vibrational energy. Each run's spin is collinear and fixed. Open shells with no net spin were tried only on dangling bonds in a covalent crystal, or where some moments had turned over by themselves. Holes on separate anions were mostly tried only with parallel spins, so their net spin is undecided.", "known_error": "Against 60 measured levels of pairs, most of them in Si and none a deep one in an oxide, this method's HSE06 missed by 0.09 eV on average and by at most 0.42, so close levels or spins may be in the wrong order, and 14 of the 60 came out metastable or at or beyond a band's edge. Against 18 measured binding energies HSE06 missed by 0.21 eV on average and by at most 0.74, nearly always binding too strongly. Other functionals' values weren't checked against measurements. Levels in wide-gap oxides and nitrides are probably less sure, since they move with the share of exact exchange. The large cell moved about 95% of r²SCAN's levels and bindings by 0.09 eV or less, though it tends to move a layered host's further. Searching 61 defects again, with three times the random moves, found a lower state in HSE06 for 5 of them, by 0.2 to 0.5 eV, and at 7 of 183 stable charges.", "definitions": "Each charge has the lowest sites, shape and spin that were found for it, so a level may join states on unlike sites. Levels are thermodynamic. Stable charges, structures and unlabelled values are HSE06's. A level at or just beyond an edge is of a localised state, and may lie inside the real gap, above all where HSE06's is too narrow. Another functional's values are for the same charges, from its own valence band, and may lie outside its own gap. They're left out where no such state was obtained in it, or its lowest isn't counted. A state isn't counted if a carrier has over 30% of its weight spread on the far half of the atoms, so shallow, hydrogen-like levels are missing, and such a donor or acceptor shows as charged across the gap. Nor is one in which the host breaks down at an extreme charge, by joining its anions with more holes than the parts bring or by further atoms leaving their sites, though most that have a milder charge's shape do count, as do most pairs with v_O at +2. Such states weren't searched in full. A state's energy is its cell's less the perfect cell's, with its electrons exchanged at the valence band's top and no reservoir for its atoms. Its nearest atoms are in Å from its middle. An atom's moment is the spin in its share of the cell, which can be a neighbour's dangling bond's. A small v is a vacancy.", "notes_with_values_in_HSE06_unless_they_name_another_method": [], "band_gap_eV": {"HSE06": 5.3, "r2SCAN": 4.36}, "stable_charges_in_HSE06": [0], "charge_transition_levels": [], "states": [{"method": "HSE06, with r²SCAN's change to the finer mesh in its energy", "charge": 2, "stable_for_fermi_levels_eV": null, "net_spin_μB": 2, "structure": "One Sn lies on a 4-fold site of C, with 4 C at 1.87 to 1.91 Å. Its largest moments, in μB, are 0.20 on C, 0.20 on C, 0.19 on C and 0.10 on Sn.", "energy_eV": {"HSE06": -5763.102}, "of_which_Kumagai_Oba_correction_eV": 1.483}, {"method": "HSE06, with r²SCAN's change to the finer mesh in its energy", "charge": 1, "stable_for_fermi_levels_eV": null, "net_spin_μB": 1, "structure": "One Sn lies on a 4-fold site of C, with 6 C at 1.88 to 2.58 Å. Its largest moments, in μB, are 0.27 on C.", "energy_eV": {"HSE06": -5763.825}, "of_which_Kumagai_Oba_correction_eV": 0.499}, {"method": "HSE06, with r²SCAN's change to the finer mesh in its energy", "charge": 0, "stable_for_fermi_levels_eV": [0.0, 5.3], "net_spin_μB": 0, "structure": "One Sn lies on a 4-fold site of C, with 4 C at 1.88 Å.", "energy_eV": {"HSE06": -5763.951}, "of_which_Kumagai_Oba_correction_eV": 0, "nearest_atoms": ["Sn 0.00 0.00 0.00", "C -1.09 -1.09 1.09", "C -1.09 1.09 -1.09", "C 1.09 1.09 1.09", "C 1.09 -1.09 -1.09"]}], "search": {"charges_tried": [-2, -1, 0, 1, 2, 3, 4], "r2SCAN_relaxations_in_the_small_cell": 334, "r2SCAN_relaxations_in_the_main_cell": 11, "HSE06_relaxations": 4}, "host_crystal": {"lattice": "relaxed in r²SCAN", "primitive_cell_Å": ["0.0000 1.7800 -1.7800", "-1.7800 -1.7800 0.0000", "0.0000 1.7800 1.7800"], "atoms_Å": ["C -1.3350 0.4450 -1.3350", "C -0.4450 1.3350 1.3350"], "static_permittivity_in_r2SCAN_xx_yy_zz": [5.8, 5.8, 5.8], "supercells": {"small": {"atoms": 96, "nearest_image_Å": 8.7}, "main": {"atoms": 216, "nearest_image_Å": 10.7, "matrix": [[-3, 0, 3], [-3, 0, -3], [-3, -6, -3]], "k_point": [0.23, -0.23, -0.25]}, "large": {"atoms": 512, "nearest_image_Å": 14.2}}}, "run_times": ["search of many r²SCAN relaxations, four at a time, in the small cell, 7 runs (96 atoms): 159 to 753 s each on 16 vCPUs (AMD EPYC).", "r²SCAN relaxation, in the main cell, 12 runs: 29 to 104 s each on 8 vCPUs (AMD EPYC).", "HSE06 band edges, in the primitive cell (2 atoms): 8 s on 32 vCPUs (AMD EPYC).", "r²SCAN band edges, in the primitive cell, 2 runs (2 atoms): 6 to 27 s each on 32 vCPUs (AMD EPYC).", "HSE06 relaxation, in the main cell, 5 runs: 4 to 10 s each on one H100.", "r²SCAN single point, in the main cell on 2×2×2 k-points, 9 runs: 36 to 99 s each on 16 vCPUs (AMD EPYC).", "r²SCAN single point, in the main cell, 4 runs: 21 to 49 s each on 8 vCPUs (AMD EPYC).", "r²SCAN relaxation, in the large cell: 44 s on 32 vCPUs (AMD EPYC).", "r²SCAN relaxation, in the large cell, 3 runs: 5 to 8 s each on one H100."]}